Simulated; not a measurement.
{"formula": "WMoTeS3", "space_group": "P3m1", "property": "electric field gradients and quadrupole couplings", "method": {"name": "r²SCAN+rVV10", "program": "dft", "known_error": "In our tests on 74 crystals, 83 quadrupole couplings of various elements lay typically 10% from the measured ones, and within 25% four times in five, though small ones can be far off."}, "notes": ["The gradients are for atoms at rest. Vzz is the tensor's principal value of largest size. A coupling is the size of eQVzz/h, for the isotope's tabulated quadrupole moment Q (Stone, IAEA, INDC(NDS)-0833, 2021). A site's number counts its element's sites in the structure's order.", "Spin–orbit coupling is left out, which can move the gradients at and beside W and Te. In our tests it moved some heavy elements' by next to nothing, and Bi's in Bi₂Se₃ by over half.", "We haven't compared a gradient at W1 and W2 with measurement, so the known error doesn't cover it."], "caution": "The crystal's structure or ground state is in some doubt; see the notes after the results.", "values": {"sites": {"W1": {"Vzz_1e21_V_per_m2": -19.2, "asymmetry": 0.0}, "W2": {"Vzz_1e21_V_per_m2": -19.3, "asymmetry": 0.0}, "Mo1": {"Vzz_1e21_V_per_m2": -8.86, "asymmetry": 0.0, "isotope": "95Mo", "quadrupole_coupling_size_MHz": 4.71, "highest_NQR_line_MHz": 1.41}, "Mo2": {"Vzz_1e21_V_per_m2": -0.1, "asymmetry": 0.0, "isotope": "95Mo", "quadrupole_coupling_size_MHz": 0.051, "highest_NQR_line_MHz": 0.015}, "Te1": {"Vzz_1e21_V_per_m2": -19.4, "asymmetry": 0.0}, "Te2": {"Vzz_1e21_V_per_m2": -19.4, "asymmetry": 0.0}, "S1": {"Vzz_1e21_V_per_m2": -5.47, "asymmetry": 0.0, "Vzz_axis": "along c", "isotope": "33S", "quadrupole_coupling_size_MHz": 9.17, "highest_NQR_line_MHz": 4.59}, "S2": {"Vzz_1e21_V_per_m2": -5.48, "asymmetry": 0.0, "Vzz_axis": "along c", "isotope": "33S", "quadrupole_coupling_size_MHz": 9.19, "highest_NQR_line_MHz": 4.6}, "S3": {"Vzz_1e21_V_per_m2": -5.5, "asymmetry": 0.0, "Vzz_axis": "along c", "isotope": "33S", "quadrupole_coupling_size_MHz": 9.24, "highest_NQR_line_MHz": 4.62}, "S4": {"Vzz_1e21_V_per_m2": -5.94, "asymmetry": 0.0, "Vzz_axis": "along c", "isotope": "33S", "quadrupole_coupling_size_MHz": 9.96, "highest_NQR_line_MHz": 4.98}, "S5": {"Vzz_1e21_V_per_m2": -5.64, "asymmetry": 0.0, "Vzz_axis": "along c", "isotope": "33S", "quadrupole_coupling_size_MHz": 9.46, "highest_NQR_line_MHz": 4.73}, "S6": {"Vzz_1e21_V_per_m2": -5.25, "asymmetry": 0.0, "Vzz_axis": "along c", "isotope": "33S", "quadrupole_coupling_size_MHz": 8.81, "highest_NQR_line_MHz": 4.4}}}, "structure": {"cell": {"a": 3.251, "c": 25.888}, "sites": [["W", "1a", 0, 0, 0], ["W", "1b", "1/3", "2/3", 0.2388], ["Mo", "1a", 0, 0, 0.477], ["Mo", "1b", "1/3", "2/3", 0.7379], ["Te", "1a", 0, 0, 0.6639], ["Te", "1a", 0, 0, 0.8118], ["S", "1a", 0, 0, 0.1795], ["S", "1a", 0, 0, 0.2981], ["S", "1b", "1/3", "2/3", 0.0593], ["S", "1b", "1/3", "2/3", 0.418], ["S", "1b", "1/3", "2/3", 0.5362], ["S", "1b", "1/3", "2/3", 0.9406]], "relaxed_in": "r²SCAN+rVV10", "starting_structure": "a calculated one from the Alexandria database"}, "ground_state": {"method": "r²SCAN+rVV10", "program": "dft", "energy_above_hull_meV_per_atom": 65, "magnetic_order": "none"}, "notes_on_the_results": {"notes": ["By Löwdin's projections, S3's p orbital along the axis of Vzz holds 1.56 electrons, and the two across it 1.40 each on average; S4's p orbital along the axis of Vzz holds 1.56 electrons, and the two across it 1.39 each on average; S5's p orbital along the axis of Vzz holds 1.56 electrons, and the two across it 1.40 each on average. These counts move charge from anions to cations, so they compare only between sites with like neighbours, and to about 0.03 electron. In our tests an imbalance of under 0.2 electron followed the gradient poorly.", "At W1, W2, Mo1, Mo2, Te1 and Te2, a coarser mesh of k-points may change the gradient by up to a quarter, or by 0.04 × 10²¹ V/m² where it is small.", "The remaining notes are on the crystal's structure and ground state.", "The ground state's bands, in r²SCAN+rVV10, touch or overlap only slightly, and that functional can close a real gap."]}, "run_times": {"this_property": ["r²SCAN+rVV10 single point with electric field gradients, 2 runs (12 atoms): 14 s (450 k-points) and 29 s (882 k-points) on 16 vCPUs (AMD EPYC).", "r²SCAN+rVV10 single point (12 atoms, 450 k-points): 17 s on 16 vCPUs (AMD EPYC).", "Together these used 16 vCPU-minutes."]}}